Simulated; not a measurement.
{"formula": "Pd2As2O7", "space_group": "C2/c", "property": "refractive index and optical absorption", "method": {"name": "r²SCAN by independent particles, moved to HSE06's gap, without excitons, local fields, phonons or spin–orbit coupling", "program": "dft", "known_error": "In our tests on 54 crystals with direct gaps over 1.2 eV, it missed the refractive index measured below the gap by 3% on average, while Abbe numbers were about a quarter too high, and absorption near the edge was often only half the measured."}, "notes": ["If this gap lies between the filled and the empty d levels of Pd, excitations within that shell can absorb light far below it.", "The onsets share the error of HSE06's gap. We have no test on such crystals, and in our tests on nine compounds of Pd, Pt or Ir without moments, none an oxide, fluoride or chloride, HSE06 missed the measured gap by 0.3 eV on average, either way.", "Coordinates of k are in the reciprocal axes of the conventional cell.", "The remaining notes are on the crystal's structure and ground state.", "In our tests on compounds of Rh, Ir, Pd, Pt or Au with oxygen or a halogen, the gap in r²SCAN was typically 30 to 50% narrower than HSE06's, which may itself be too wide."], "caution": "Some of these results are doubtful; see the notes after them.", "structure": {"cell": {"a": 13.492, "b": 5.304, "c": 8.381, "beta": 97.05}, "sites": [["Pd", "4a", 0, 0, 0], ["Pd", "4c", 0.25, 0.25, 0], ["As", "8f", 0.1136, 0.3854, 0.266], ["O", "4e", 0, 0.5507, 0.25], ["O", "8f", 0.1101, 0.2593, 0.0751], ["O", "8f", 0.1147, 0.1767, 0.4152], ["O", "8f", 0.2016, 0.394, 0.7838]], "relaxed_in": "r²SCAN", "starting_structure": "a guess, made by putting other elements into another crystal's structure, and relaxing or resizing it with learned potentials"}, "values": {"refractive_index_at_long_wavelengths": 2.08, "electronic_permittivity": 4.31, "refractive_index_at_589_nm": 2.19, "refractive_index_at_589_nm_by_polarisation": {"nearly perpendicular to the ab plane": 2.11, "along b": 2.12, "at 4° from a": 2.34}, "birefringence_at_long_wavelengths": 0.176, "birefringence_at_589_nm": 0.232, "abbe_number": 9.6, "onset_of_direct_absorption_at_1_per_μm_eV": 2.91, "onset_above_band_gap_eV": 0.14, "onset_of_direct_absorption_at_10_per_μm_eV": 3.04, "direct_absorption_at_589_nm_per_μm": 0, "efficiency_of_an_ideal_solar_cell_0.5_μm_thick_by_direct_absorption_percent": 5.5}, "ground_state": {"method": "r²SCAN", "program": "dft", "energy_above_hull_meV_per_atom": 52, "magnetic_order": "none"}, "notes_on_the_results": {"notes": ["Every transition is moved up by 1.59 eV, which makes the least direct gap 2.86 eV, as in HSE06. The band gap in HSE06 is 2.76 eV, and without phonons nothing is absorbed between the two.", "The transition across r²SCAN's least direct gap, at a point near k = (0.62, 0, −0.28), is forbidden or nearly so: its Kane energy 2|p|²/m is under 0.01 eV. No transition at that point up to 3.0 eV higher has a mean Kane energy of 1 eV.", "Some polarisation reaches 1 per μm at 2.89 eV, and at 2.98 eV all of them do, a spread of 0.09 eV. The first polarisation lies at 45° from c and the last at 31° from c, 76° apart.", "Up to 10 eV, the mean ε₂, smoothed, has 5 peaks, of which the lowest in energy and the most prominent are 2.8 at 3.7 eV, 3.3 at 5.7 eV, 3.8 at 7.2 eV and 3.3 at 8.1 eV.", "Sunlight (AM1.5G) offers 3.4 mA/cm² above the band gap of 2.76 eV, of which a film 500 nm thick on a mirror, with no reflection at its front, absorbs 2.4 by direct transitions. With only the radiative loss of a perfect absorber with that gap, a film's efficiency would be 5.5%. That is as uncertain as the absorption near the edge.", "The shift exceeds the gap that it corrects, so the strength of the absorption near the edge is uncertain."]}, "run_times": {"this_property": ["HSE06 single point with band energies (22 atoms, 50 k-points, bands at 9 k-points): 73 s on 16 vCPUs (AMD EPYC).", "r²SCAN single point with independent-particle optics, 2 runs (22 atoms, 64 k-points): 38 s (1 k-point for the optics, 49 empty bands) and 8.8 min (85 empty bands) on 4 vCPUs (AMD EPYC).", "Together these used 57 vCPU-minutes."]}}